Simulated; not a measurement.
{"formula": "K3Al2P3", "space_group": "P2_1/m", "property": "band gap", "method": {"name": "HSE06, without phonons or spin–orbit coupling, but for the values that name the coupling", "program": "dft", "known_error": "In our tests on 150 semiconductors to which it gave 1 to 4 eV, HSE06 missed the measured gap by 0.3 eV on average, and was up to about 1 eV too narrow in ionic ones."}, "notes": ["HSE06's band edges were sought on its k-mesh, at points where the ground state's bands lie at or near their edges, and where its own levels pointed to a narrower gap. So a place that symmetry doesn't fix is usually taken from those bands, and is only rough.", "Coordinates of k are in the reciprocal axes of the conventional cell."], "structure": {"cell": {"a": 7.318, "b": 5.777, "c": 10.151, "beta": 110.19}, "sites": [["K", "2e", 0.0236, 0.25, 0.1474], ["K", "2e", 0.3633, 0.25, 0.9336], ["K", "2e", 0.9528, 0.25, 0.5833], ["Al", "4f", 0.4789, 0, 0.3435], ["P", "2e", 0.3168, 0.25, 0.467], ["P", "2e", 0.6644, 0.25, 0.2585], ["P", "2e", 0.7425, 0.25, 0.8182]], "relaxed_in": "r²SCAN+rVV10", "starting_structure": "a calculated one from the Open Quantum Materials Database"}, "values": {"band_gap_eV": 2.56, "gap_type": "direct", "valence_top_at": "near k = (0.09, 0, −0.02)", "conduction_bottom_at": "near k = (0.09, 0, −0.02)", "least_direct_gap_eV": 2.56, "band_gap_with_spin_orbit_eV": 2.56}, "ground_state": {"method": "r²SCAN+rVV10", "program": "dft", "energy_above_hull_meV_per_atom": 0, "band_gap_eV": 2.14, "magnetic_order": "none"}, "notes_on_the_results": {"notes": ["Spin–orbit coupling doesn't change the gap in r²SCAN on this structure, and so is taken not to change HSE06's."]}, "run_times": {"this_property": ["HSE06 single point with band energies (16 atoms, 24 k-points, bands at 8 k-points): 10 s on 16 vCPUs (AMD EPYC).", "r²SCAN single point (16 atoms, 24 k-points): 13 s on 4 vCPUs (Intel Xeon).", "r²SCAN single point (16 atoms, 96 k-points): 7 s on 16 vCPUs (Intel Xeon).", "r²SCAN single point with band energies (16 atoms, 24 k-points, bands at 71 k-points): 10 s on 16 vCPUs (Intel Xeon).", "r²SCAN single point with band energies, 2 runs (16 atoms, 24 k-points): 13 s (bands at 20 k-points) and 15 s (bands at 22 k-points) on 4 vCPUs (Intel Xeon).", "r²SCAN+SOC single point with band energies (16 atoms, 24 k-points, with a search for the band edges over many further k-points): 8 s on 16 vCPUs (AMD EPYC).", "Together these used 12 vCPU-minutes.", "Of these, the runs added for a study of the band edges with spin–orbit coupling (methods run: r²SCAN, r²SCAN+SOC) used 9.4 vCPU-minutes.", "A calculation may also rest on runs that weren't added for it."]}}